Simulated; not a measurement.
{"formula": "AuHf4N3", "space_group": "P6_3/mmc", "property": "relaxed structure and formation energy", "method": {"name": "r²SCAN", "program": "dft", "known_error": "On compounds other than oxides and halides in our tests, it missed measured formation enthalpies by 0.06 eV per atom and volumes by 1.6% on average. Its competing phases and elements may have used any of our builds. Put on one zero, their energies agreed within 0.13 meV per atom in nine of ten, but about one magnetic run in fifty ended in another state."}, "notes": ["A learned potential took the relaxation's first steps, and DFT finished it. No distortion of lower symmetry was looked for, except any that an order of spins or orbitals brings, so the crystal may be unstable against one.", "The values with spin–orbit coupling rest on a further run, with no atom moved. All the others leave it out.", "The hull is built from a list of measured and predicted phases of these elements, in the same method. Most of those were relaxed by a learned potential and then loosely by DFT, which in a few left the potential's cell as it was.", "In our tests the cohesive energies of 22 transition metals missed by 0.4 eV per atom on average, and a compound carries its elements' errors in proportion.", "The states at the Fermi level are averaged over about 0.1 eV.", "A label such as Hf1 counts that element's sites, in the structure's order.", "The formation energy is relative to fcc Au, hcp Hf and N₂ molecules.", "Our list of phases has no other structure of this formula, so none was compared."], "structure": {"cell": {"a": 3.223, "c": 24.354}, "sites": [["Au", "2c", "1/3", "2/3", 0.25], ["Hf", "4e", 0, 0, 0.1584], ["Hf", "4f", "1/3", "2/3", 0.0549], ["N", "2a", 0, 0, 0], ["N", "4f", "1/3", "2/3", 0.6064]], "relaxed_in": "r²SCAN", "before_relaxation": {"source": "a calculated one from the Open Quantum Materials Database", "space_group": "P6_3/mmc", "cell": {"a": 3.217, "c": 24.49}, "sites": [["Au", "2c", "1/3", "2/3", 0.25], ["Hf", "4e", 0, 0, 0.1579], ["Hf", "4f", "1/3", "2/3", 0.0546], ["N", "2a", 0, 0, 0], ["N", "4f", "1/3", "2/3", 0.6064]]}}, "values": {"formation_energy_eV_per_atom": -1.53, "energy_above_hull_meV_per_atom": 67, "cohesive_energy_eV_per_atom": 6.93, "band_gap_eV": 0.0, "states_at_fermi_level_per_eV_per_atom": 0.29, "unenhanced_sommerfeld_coefficient_mJ_per_K2_per_mol_of_atoms": 0.69, "density_g_per_cm3": 14.44, "volume_Å3_per_atom": 13.7, "magnetic_order": "none", "formation_energy_with_spin_orbit_eV_per_atom": -1.534, "band_gap_with_spin_orbit_eV": 0.0, "states_at_fermi_level_with_spin_orbit_per_eV_per_atom": 0.29, "dimensions_of_bonding": 3, "is_polar": false, "nearest_neighbours_Å": {"Hf–N": 2.24, "Au–Hf": 2.9}, "neighbours": {"Au": "6 Hf at 2.90 Å and 6 Au at 3.22 Å [anticuboctahedron]", "Hf1": "3 N at 2.25 Å, 3 Au at 2.90 Å and 9 Hf (3 at 3.13 and 6 at 3.22 Å)", "Hf2": "6 N (3 at 2.24 and 3 at 2.29 Å) and 12 Hf (3 at 3.13, 6 at 3.22 and 3 at 3.26 Å) [HfN₆ octahedron]", "N1": "6 Hf at 2.29 Å", "N2": "6 Hf (3 at 2.24 and 3 at 2.25 Å)"}, "lowest_mixture_of_other_formulas": [{"formula": "HfN", "space_group": "P6_3/mmc", "share_of_atoms": 0.5, "formation_energy_eV_per_atom": -1.918, "structure_is_from": "OQMD"}, {"formula": "Hf2AuN", "space_group": "Cmcm", "share_of_atoms": 0.5, "formation_energy_eV_per_atom": -1.276, "structure_is_from": "Alexandria"}], "energy_above_that_mixture_meV_per_atom": 67}, "notes_on_the_results": {"notes": ["Through its 3 N, Hf1 shares edges with 3 Hf, and corners with 9 Hf (Hf–N–Hf 91 to 180°). Through its 6 N, Hf2 shares edges with 12 Hf, and corners with 6 Hf (Hf–N–Hf 180°). That count leaves out Au.", "The HfN in the mixture lies 39 meV per atom below a measured form, which is in space group Fm-3m (COD 1539063).", "No lower state came from starting with parallel spins.", "Its electrons could fill whole bands, but these overlap the next by at least 1.36 eV."]}, "run_times": {"relaxation_and_ground_state": ["The learned potential PET-MAD, first guess at the structure, which DFT may not use (16 atoms): 13 s on 4 vCPUs (AMD EPYC).", "r²SCAN single point, 5 runs (16 atoms): from 16 s (49 k-points, spin-polarised) to 53 s (242 k-points, spin-polarised, light settings) on 4 vCPUs (Intel Xeon), summing to 3.0 min.", "r²SCAN relaxation, 2 runs (16 atoms): 14 s (288 k-points, 5 steps) and 39 s (450 k-points, 4 steps) on 16 vCPUs (Intel Xeon).", "r²SCAN single point with band energies (16 atoms, 288 k-points, bands at 106 k-points): 9 s on 16 vCPUs (AMD EPYC).", "r²SCAN single point with density of states (16 atoms, 162 k-points, 1,296-point k-mesh for the density of states): 24 s on 16 vCPUs (Intel Xeon).", "r²SCAN+SOC single point with density of states (16 atoms, 162 k-points, 1,296-point k-mesh for the density of states): 73 s on 16 vCPUs (Intel Xeon).", "Together these used 55 vCPU-minutes."]}}